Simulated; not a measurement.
{"formula": "Ba5Pd2Au5", "space_group": "C2/m", "property": "Mössbauer parameters", "of": {"nucleus": "197Au"}, "method": {"name": "r²SCAN", "program": "dft", "known_error": "Those of linear gold(I) were 11 to 38% too small, and those of square-planar gold(III) up to 1.9 mm/s off, most of all where the measured one is near zero."}, "notes": ["Spin–orbit coupling is left out, which can move the gradients at and beside Au. In our tests it moved some heavy elements' by next to nothing, and Bi's in Bi₂Se₃ by over half.", "The line was fitted to shifts from −1.47 to +2.45 mm/s, so one outside that range may be further off."], "structure": {"cell": {"a": 16.829, "b": 4.536, "c": 12.626, "beta": 131.14}, "sites": [["Ba", "2a", 0, 0, 0], ["Ba", "4i", 0.3042, 0, 0.4141], ["Ba", "4i", 0.3799, 0, 0.182], ["Pd", "4i", 0.3872, 0, 0.7407], ["Au", "2c", 0, 0, 0.5], ["Au", "4i", 0.0637, 0, 0.3319], ["Au", "4i", 0.2938, 0, 0.8564]], "relaxed_in": "r²SCAN", "starting_structure": "a calculated one from the Alexandria database"}, "values": {"sites": {"Au1": {"isomer_shift_mm_per_s": null, "quadrupole_splitting_mm_per_s": -3.36, "Vzz_1e21_V_per_m2": -31.3, "asymmetry": 0.26, "Vzz_axis": "towards a neighbouring Au"}, "Au2": {"isomer_shift_mm_per_s": null, "quadrupole_splitting_mm_per_s": 3.47, "Vzz_1e21_V_per_m2": 32.4, "asymmetry": 0.22, "Vzz_axis": "at 88° to its shortest bond (to Pd)"}, "Au3": {"isomer_shift_mm_per_s": null, "quadrupole_splitting_mm_per_s": -2.46, "Vzz_1e21_V_per_m2": -23.2, "asymmetry": 0.06, "Vzz_axis": "towards a neighbouring Pd"}}}, "ground_state": {"method": "r²SCAN", "program": "dft", "energy_above_hull_meV_per_atom": 23, "magnetic_order": "none"}, "notes_on_the_results": {"notes": ["The parameters are for atoms at rest. Velocities are for the γ ray of 77.3 keV. The splitting has the sign of eQVzz, for the ground level's tabulated quadrupole moment Q of +547 mb (Stone, IAEA, INDC(NDS)-0833, 2021). A site's number counts its element's sites in the structure's order.", "At Au1 the isomer shift comes out as +5.36 mm/s.", "At Au2 the isomer shift comes out as +6.34 mm/s.", "At Au3 the isomer shift comes out as +7.22 mm/s.", "By Löwdin's projections in the DFT code, Au1's d orbitals hold 9.77 electrons, and dxy + dx²−y² − (dxz + dyz)/2 − dz² is +0.02, with z along the axis of Vzz; Au2's d orbitals hold 9.70 electrons, and dxy + dx²−y² − (dxz + dyz)/2 − dz² is 0.00, with z along the axis of Vzz; Au3's d orbitals hold 9.73 electrons, and dxy + dx²−y² − (dxz + dyz)/2 − dz² is +0.02, with z along the axis of Vzz. These counts move charge from anions to cations, so they compare only between sites with like neighbours, and to about 0.03 electron. A positive imbalance makes Vzz more positive, but uneven p orbitals, which aren't counted, often outweigh it.", "The isomer shift is against a source in Pt, from the density at the nucleus by a straight line that is fitted to the measured shifts of 12 sites. It misses those by nearly a fifth of their range, so the shift isn't given as a value."]}, "run_times": {"this_property": ["r²SCAN single point with electric field gradients (12 atoms, 540 k-points): 35 s on 16 vCPUs (Intel Xeon).", "r²SCAN single point with electric field gradients on a coarser k-mesh as a check (12 atoms, 300 k-points): 2.2 min on 4 vCPUs (Intel Xeon).", "r²SCAN single point (12 atoms, 300 k-points): 29 s on 16 vCPUs (AMD EPYC).", "Together these used 26 vCPU-minutes."]}}